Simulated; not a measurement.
{"formula": "MgCr3Am4O12", "space_group": "P-1", "property": "electric field gradients and quadrupole couplings", "method": {"name": "r²SCAN+U (U = 1 eV on Cr)", "program": "dft", "known_error": "In our tests on 74 crystals, none a known magnet or with a U, 83 quadrupole couplings lay typically 10% from the measured ones, but small ones can be far off, and in four salts with nearly degenerate d orbitals Fe's Mössbauer splittings were mostly 1.6 to 3 times too large."}, "notes": ["The gradients are for atoms at rest. Vzz is the tensor's principal value of largest size. A coupling is the size of eQVzz/h, for the isotope's tabulated quadrupole moment Q (Stone, IAEA, INDC(NDS)-0833, 2021). A site's number counts its element's sites in the structure's order.", "Spin–orbit coupling is left out, which can move the gradients at and beside Am. In our tests it moved some heavy elements' by next to nothing, and Bi's in Bi₂Se₃ by over half.", "The gradients are those of the magnetic state, whose order, uneven filling of the orbitals or slight distortion can give a site a gradient or an asymmetry that the structure's symmetry forbids. Where it makes a site's atoms differ, the largest is given. An NQR line leaves out the hyperfine field of that order, which would split it.", "The remaining notes are on the crystal's structure and ground state.", "Nearly all the compounds of Am from which the hull is built are copies of like elements' compounds, so a missing competing phase is likelier than usual.", "A partly filled 5f shell has several states in r²SCAN, and a calculation can end in one that is up to 0.1 eV per atom above the lowest, with another gap and another ranking of the magnetic orders. In our tests against measurement, r²SCAN bound trivalent americium too weakly, by about 0.8 eV for each Am atom, and tetravalent by 0.4. So it can make americium divalent where it really isn't.", "The ground state's moments on americium are the spins alone, without the orbital moments that spin–orbit coupling brings. In trivalent americium, the usual kind, the orbital moment cancels the spin, so americium may really have no moment.", "r²SCAN puts the filled 5f levels of americium too high and the empty ones too low, which can close a gap, and then makes its magnetic order unreliable.", "r²SCAN+U can choose the wrong magnetic order, or give one to a crystal that really has none."], "caution": "The crystal's structure or ground state is in some doubt; see the notes after the results.", "structure": {"cell": {"a": 5.418, "b": 5.474, "c": 7.707, "alpha": 90.16, "beta": 89.98, "gamma": 90.04}, "sites": [["Mg", "1a", 0, 0, 0], ["Cr", "1b", 0, 0, 0.5], ["Cr", "1e", 0.5, 0.5, 0], ["Cr", "1h", 0.5, 0.5, 0.5], ["Am", "2i", 0.002, 0.4625, 0.7533], ["Am", "2i", 0.502, 0.966, 0.7531], ["O", "2i", 0.0745, 0.977, 0.2542], ["O", "2i", 0.1916, 0.6923, 0.5356], ["O", "2i", 0.1913, 0.6791, 0.9674], ["O", "2i", 0.3078, 0.1928, 0.5363], ["O", "2i", 0.3208, 0.1914, 0.9681], ["O", "2i", 0.4271, 0.4793, 0.2504]], "relaxed_in": "r²SCAN+U (U = 1 eV on Cr)", "starting_structure": "a guess, made by putting other elements into another crystal's structure, with its cell estimated from like compounds, by learned potentials and a fit to DFT's volumes"}, "values": {"sites": {"Mg": {"Vzz_1e21_V_per_m2": -0.64, "asymmetry": 0.39, "Vzz_axis": "towards a neighbouring O", "isotope": "25Mg", "quadrupole_coupling_size_MHz": 3.1, "highest_NQR_line_MHz": 0.904}, "Cr1": {"Vzz_1e21_V_per_m2": -4.33, "asymmetry": 0.09, "isotope": "53Cr", "quadrupole_coupling_size_MHz": 15.7, "highest_NQR_line_MHz": 7.87}, "Cr2": {"Vzz_1e21_V_per_m2": 2.34, "asymmetry": 0.11, "isotope": "53Cr", "quadrupole_coupling_size_MHz": 8.48, "highest_NQR_line_MHz": 4.25}, "Cr3": {"Vzz_1e21_V_per_m2": -1.3, "asymmetry": 0.33, "isotope": "53Cr", "quadrupole_coupling_size_MHz": 4.71, "highest_NQR_line_MHz": 2.4}, "Am1": {"Vzz_1e21_V_per_m2": null}, "Am2": {"Vzz_1e21_V_per_m2": null}, "O1": {"Vzz_1e21_V_per_m2": 1.5, "asymmetry": 0.71, "isotope": "17O", "quadrupole_coupling_size_MHz": 0.927, "highest_NQR_line_MHz": 0.257}, "O2": {"Vzz_1e21_V_per_m2": 3.74, "asymmetry": 0.45, "isotope": "17O", "quadrupole_coupling_size_MHz": 2.31, "highest_NQR_line_MHz": 0.669}, "O3": {"Vzz_1e21_V_per_m2": -2.11, "asymmetry": 0.5, "isotope": "17O", "quadrupole_coupling_size_MHz": 1.31, "highest_NQR_line_MHz": 0.376}, "O4": {"Vzz_1e21_V_per_m2": 3.65, "asymmetry": 0.48, "isotope": "17O", "quadrupole_coupling_size_MHz": 2.26, "highest_NQR_line_MHz": 0.651}, "O5": {"Vzz_1e21_V_per_m2": -2.49, "asymmetry": 0.18, "isotope": "17O", "quadrupole_coupling_size_MHz": 1.54, "highest_NQR_line_MHz": 0.46}, "O6": {"Vzz_1e21_V_per_m2": 3.9, "asymmetry": 0.1, "isotope": "17O", "quadrupole_coupling_size_MHz": 2.41, "highest_NQR_line_MHz": 0.723}}}, "ground_state": {"method": "r²SCAN+U", "program": "dft", "energy_above_hull_meV_per_atom": 25, "magnetic_order": "ferrimagnetic"}, "notes_on_the_results": {"notes": ["In 10²¹ V/m², Vzz comes out as +37.6 (asymmetry 0.69) at Am1 and +36.9 (asymmetry 0.64) at Am2. That isn't given as a value, since the f shell may be partly filled, and this calculation can't be relied on for which of its orbitals are filled.", "At Cr1, Cr2, Cr3, O1, O2, O3, O4, O5 and O6, a coarser mesh of k-points may change the gradient by up to a quarter, or by 0.04 × 10²¹ V/m² where it is small.", "The remaining notes are on the crystal's structure and ground state.", "The electrons with a U may settle in several states, and this is the lowest that a search found in this cell.", "The crystal comes out as a metal with its U, which suits insulators: a U favours moments, and an order of charges or orbitals that would open a gap can be missed.", "Spin–orbit coupling takes the ground state's density of states at the Fermi level from 0.30 to 0.50 per eV per atom. So large a change may come from a sharp peak, and is then unreliable."]}, "run_times": {"this_property": ["r²SCAN+U single point with electric field gradients, 2 runs (20 atoms, spin-polarised): 3.0 min (392 k-points) and 5.7 min (810 k-points) on 16 vCPUs (Intel Xeon)."]}}